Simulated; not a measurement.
{"formula": "C11H9N5O6", "space_group": "P-1", "property": "effective masses", "method": {"name": "r²SCAN+rVV10 without spin–orbit coupling or phonons, as the bare bands' conductivity masses, averaged over each edge's carriers at 300 K", "program": "The DFT code and BoltzTraP2 26.3.1"}, "notes": ["A carrier's mass is the harmonic mean over directions.", "The distance to the next band is the least at one k-point, among the states within 0.1 eV of the edge.", "Values are capped at 50 mₑ. A heavier mass is only rough, and the interpolation's noise can make it far too light.", "Coordinates of k are in the reciprocal axes of the conventional cell."], "caution": "Some of these results are doubtful; see the notes after them.", "structure": {"cell": {"a": 7.425, "b": 8.884, "c": 9.396, "alpha": 84.32, "beta": 83.32, "gamma": 75.08}, "sites": [["C", "2i", 0.0094, 0.0203, 0.2379], ["C", "2i", 0.0256, 0.8615, 0.2369], ["C", "2i", 0.0823, 0.2028, 0.6558], ["C", "2i", 0.1081, 0.8868, 0.6616], ["C", "2i", 0.202, 0.1148, 0.5533], ["C", "2i", 0.2153, 0.9557, 0.5565], ["C", "2i", 0.278, 0.5255, 0.9477], ["C", "2i", 0.3384, 0.8597, 0.4418], ["C", "2i", 0.3787, 0.4173, 0.8469], ["C", "2i", 0.4286, 0.7107, 0.8458], ["C", "2i", 0.4779, 0.3866, 0.258], ["H", "2i", 0.1191, 0.7924, 0.1566], ["H", "2i", 0.1148, 0.7635, 0.6629], ["H", "2i", 0.1784, 0.49, 0.0294], ["H", "2i", 0.283, 0.1682, 0.4698], ["H", "2i", 0.2885, 0.2314, 0.9359], ["H", "2i", 0.3801, 0.3567, 0.3436], ["H", "2i", 0.4483, 0.1928, 0.7812], ["H", "2i", 0.4384, 0.6073, 0.3403], ["H", "2i", 0.4498, 0.8265, 0.8482], ["O", "2i", 0.0473, 0.5515, 0.2644], ["O", "2i", 0.1289, 0.227, 0.1407], ["O", "2i", 0.1757, 0.424, 0.563], ["O", "2i", 0.2092, 0.0141, 0.0301], ["O", "2i", 0.3522, 0.7146, 0.4592], ["O", "2i", 0.4128, 0.9311, 0.3391], ["N", "2i", 0.069, 0.3706, 0.6509], ["N", "2i", 0.1239, 0.0917, 0.1289], ["N", "2i", 0.3037, 0.666, 0.9472], ["N", "2i", 0.3629, 0.2718, 0.8502], ["N", "2i", 0.4945, 0.4695, 0.7435]], "relaxed_in": "r²SCAN+rVV10", "starting_structure": "a measured one from the Crystallography Open Database"}, "values": {"electron_mass_mₑ": 4.6, "electron_masses_by_direction_mₑ": {"along b": 2.5, "at 4° from c": 3.9, "normal to the bc plane": "over 50"}, "electron_density_of_states_mass_mₑ": 6.1, "effective_density_of_conduction_states_at_300_K_per_cm3": 3.8e+20, "conduction_bottom_at": "zone-boundary point k = (0, 0.5, 0)", "distance_to_the_next_conduction_band_eV": 0.12, "hole_mass_mₑ": 7.4, "hole_masses_by_direction_mₑ": {"along b": 2.8, "at 10° from c": 30, "at 9° from the normal to the bc plane": "over 50"}, "hole_density_of_states_mass_mₑ": 8.2, "effective_density_of_valence_states_at_300_K_per_cm3": 5.9e+20, "valence_top_at": "zone-boundary point k = (0.5, 0.5, 0.5)", "distance_to_the_next_valence_band_eV": 0.01}, "ground_state": {"method": "r²SCAN+rVV10", "program": "dft", "energy_above_hull_meV_per_atom": 402, "magnetic_order": "none"}, "notes_on_the_results": {"notes": ["Electrons, whose edge lies at the zone-boundary point k = (0, 0.5, 0): 2.53 mₑ along b, 3.88 at 4° from c and 180 normal to the bc plane, with a harmonic mean of 4.56. Their density-of-states mass, with all bands and valleys, is 6.08 mₑ. At the edge's own wavevector, the next band lies 0.24 eV higher. Among the states within 0.1 eV of the edge, that vertical distance falls to about 0.12 eV.", "Holes, whose edge lies at the zone-boundary point k = (0.5, 0.5, 0.5): 2.76 mₑ along b, 30.0 at 10° from c and 84 at 9° from the normal to the bc plane, with a harmonic mean of 7.35. Their density-of-states mass, with all bands and valleys, is 8.22 mₑ. At the edge's own wavevector, the next band lies 0.10 eV lower. Among the states within 0.1 eV of the edge, that vertical distance falls to about 0.01 eV.", "HSE06 puts the conduction bottom at zone-boundary point k = (0.5, 0.5, 0), so the electrons' masses may differ from these.", "The remaining notes are on the crystal's structure and ground state.", "Its volume ends 5% smaller than in the measured structure from which it began. The calculation leaves out thermal and zero-point expansion.", "In our tests on crystals of molecules, so narrow a gap in r²SCAN+rVV10 was typically 25 to 40% narrower than HSE06's, which may itself be too narrow."], "on_the_method": {"known_error": "We have no test on crystals of molecules or on bands as narrow as its electrons' and holes', whose masses depend strongly on the functional, and whose real carriers often hop as small polarons."}}, "run_times": {"this_property": ["r²SCAN+rVV10 single point with band energies, 5 runs (62 atoms, 3×3×3 k-mesh): from 10 s (bands at 1 k-point) to 1.8 min (bands at 301 k-points) on 16 vCPUs, summing to 3.9 min.", "BoltzTraP2, band interpolation and Boltzmann transport (62 atoms, 8 bands, 315 irreducible k-points): 4 s on 4 vCPUs (AMD EPYC).", "Together these used 63 vCPU-minutes."]}}